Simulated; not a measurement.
{"formula": "Nb2WFe", "space_group": "P4/mmm", "property": "magnetocrystalline anisotropy and orbital moments", "method": {"name": "r²SCAN with spin–orbit coupling, in the projected form, by second variation, summed by tetrahedra", "program": "dft", "known_error": "On 20 ferromagnetic metals in our tests, given their measured structures and orders, it had the measured easy direction for 16 and the anisotropy constant within a factor of two for 10, but another order can reverse its sign. r²SCAN has no unique form for spins that can tilt. On 60 random magnets with small cells, in the DFT code but with smearing, older PAW data and coarser k-meshes, the spin–orbit part in its multicollinear form, which we trust less, differed from the projected form's by a median of 21%, and had the other sign for 6. In the projected form, second variation came within 10% of self-consistent runs for 56 of the 58 of those that had both."}, "notes": ["The anisotropy field is 2K/M, the magnetic hardness is √(K/μ₀M²), and the bound on the energy product is for a coercivity as large as that field.", "With so heavy an element, second variation can be a third off a self-consistent result.", "The anisotropy is for 0 K, and includes the dipolar energy. We haven't tested the orbital moments against measurements.", "The remaining notes are on the crystal's structure and ground state.", "r²SCAN puts the magnetic metals Cr, Fe and Co too low in energy beside many of their compounds, so one that has been made can seem unstable, most of all where that element is among its competing phases.", "r²SCAN can give a metal moments that are too large, or that the real one lacks, and can choose the wrong order."], "values": {"anisotropy_constant_MJ_per_m3": 1.24, "anisotropy_energy_meV_per_magnetic_atom": 0.49, "easy_axis": "c", "direction_is_clear_of_the_k_point_error": true, "anisotropy_field_T": 14, "magnetic_hardness_parameter": 5.59, "bound_on_the_energy_product_kJ_per_m3": 10, "spin_magnetisation_T": 0.22, "orbital_moments_μB": {"spins along c": {"Nb": -0.009, "W": -0.002, "Fe": 0.081}, "spins along a": {"Nb": -0.024, "W": -0.002, "Fe": 0.079}}}, "structure": {"cell": {"a": 3.197, "c": 6.223}, "sites": [["Nb", "2g", 0, 0, 0.2558], ["W", "1c", 0.5, 0.5, 0], ["Fe", "1d", 0.5, 0.5, 0.5]], "relaxed_in": "r²SCAN", "starting_structure": "a calculated one from the Alexandria database"}, "ground_state": {"method": "r²SCAN", "program": "dft", "energy_above_hull_meV_per_atom": 77, "magnetic_order": "ferromagnetic"}, "notes_on_the_results": {"notes": ["Spin–orbit coupling is added to the collinear state by second variation. In r²SCAN the spin moments within atomic spheres are Nb −0.32, W 0.10, Fe 2.22 μB. The magnetic atoms are taken to be those of Fe.", "The easy axis is c. Spins at right angles to it, along a, cost 0.49 meV per magnetic atom more, so K = 1.24 MJ/m³, to within about 0.11 from the k-points and how they are summed.", "In meV per magnetic atom, the energy along a less that along c is made of +0.51 from spin–orbit coupling in second variation with smearing, +0.00 from removing the smearing and −0.01 from the dipolar fields between the atoms (without a sample's shape). Half the change in each element's spin–orbit energy is Nb +0.18, W +0.29, Fe +0.05. That splits what two elements cause together equally between them, and would add up to the first part if second order were exact.", "Orbital moments are means over a site's atoms, projected on orthogonalised (Löwdin) atomic orbitals, in second variation, and positive where parallel to the atom's spin.", "The dipolar part is summed over the spin density of the run without spin–orbit coupling. It leaves out each atom's field on itself, taking an atom to be all the points that lie nearest to it.", "In its projected form, r²SCAN sees the spin density only along the direction that is being tested, so a tilt of the spins away from that direction has no exchange field.", "The finest k-mesh has 15,552 points. The directions' energies are summed on it by tetrahedra, which have no smearing but converge more slowly with the k-mesh. The density, the spin and orbital moments and the elements' shares have a Gaussian smearing of 0.1 eV. The PAW data and the cutoff, of 561 eV, are the defaults of the DFT code."]}, "run_times": {"this_property": ["r²SCAN single point (4 atoms, 576 k-points, spin-polarised): 11 s on 4 vCPUs (Intel Xeon).", "NumPy and SciPy, dipolar sum over the spin density: 2 s on 4 vCPUs (Intel Xeon).", "r²SCAN single point with force-theorem magnetic anisotropy, continued from the converged state, 2 runs (4 atoms, 576 k-points, spin-polarised): 76 s (4,608-point k-mesh for the non-self-consistent bands) and 2.4 min (15,552-point k-mesh for the non-self-consistent bands) on 4 vCPUs (Intel Xeon).", "Together these used 16 vCPU-minutes."]}}